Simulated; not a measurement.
{"series": "Ions by the loss of Cl from MCl2(NH2), in the gas", "what_changes": "the central atom, M", "about": "These values are gathered from the members' own records, and the series may have further members that aren't given here. A pair of members is compared in the methods that have both. The methods disagree on it if two put it in opposite orders, each by more than any stated margin, and it's otherwise too close to tell if one is within that margin. Signs are counted likewise. A percentage is null where the mean size is within the margin. Agreement between methods doesn't show that they're right.", "quantities": [{"quantity": "the threshold at 0 K of dissociative attachment, with the electron on what is lost, in eV", "methods_and_checks": ["A threshold is the least energy that an electron has to bring for the parts at rest, with no barrier or resonance calculated, and a negative one means that the step gives out energy. Single points in PySCF, in a triple-zeta basis with diffuse functions (quadruple zeta for CCSD(T)), on ωB97X-D3(BJ) structures, with a shared spin–orbit shift and, unless the value is vertical, zero-point energy. A member may never have been made. Each ion has the lowest form that any start reached. Other isomers weren't searched for, and may lie lower. Thresholds of attachment aren't checked against measurements."], "members": [{"member": "e⁻ + TiCl2(NH2) → TiCl(NH2) + Cl⁻", "ωB97M-V": 1.19, "PBE0-D3(BJ)": 1.28, "r²SCAN-D4": 1.4, "B2GP-PLYP-D3(BJ)": 1.34, "CCSD(T)": 1.43}, {"member": "e⁻ + ZrCl2(NH2) → ZrCl(NH2) + Cl⁻", "note": "The singlet of ZrCl(NH2) lies too close to its triplet to be sure of its spin.", "ωB97M-V": 1.87, "PBE0-D3(BJ)": 1.85, "r²SCAN-D4": 1.87, "B2GP-PLYP-D3(BJ)": 1.96, "CCSD(T)": 1.94}, {"member": "e⁻ + HfCl2(NH2) → HfCl(NH2) + Cl⁻", "ωB97M-V": 1.55, "PBE0-D3(BJ)": 1.78, "r²SCAN-D4": 1.93, "B2GP-PLYP-D3(BJ)": 1.71, "CCSD(T)": 1.54}, {"member": "e⁻ + TaCl2(NH2) → TaCl(NH2) + Cl⁻", "note": "The methods disagree on the spin of TaCl2(NH2): the triplet is lower in PBE0-D3(BJ), by up to 0.06 eV. The relaxed TaCl2(NH2) is taken as the singlet in every method. The methods disagree on the spin of TaCl(NH2): the quartet is lower in PBE0-D3(BJ) and r²SCAN-D4, by up to 0.13 eV. The relaxed TaCl(NH2) is taken as the doublet in every method. Its own record has more doubts.", "ωB97M-V": 1.31, "PBE0-D3(BJ)": 1.43, "r²SCAN-D4": 1.47, "B2GP-PLYP-D3(BJ)": 1.45, "CCSD(T)": 1.31}, {"member": "e⁻ + MoCl2(NH2) → MoCl(NH2) + Cl⁻", "ωB97M-V": 0.63, "PBE0-D3(BJ)": 0.67, "r²SCAN-D4": 0.68, "B2GP-PLYP-D3(BJ)": 0.72, "CCSD(T)": 0.64}, {"member": "e⁻ + WCl2(NH2) → WCl(NH2) + Cl⁻", "note": "The triplet of WCl(NH2) lies too close to its quintet to be sure of its spin.", "ωB97M-V": 1.06, "PBE0-D3(BJ)": 1.09, "r²SCAN-D4": 1.11, "B2GP-PLYP-D3(BJ)": 1.16, "CCSD(T)": 1.02}, {"member": "e⁻ + RuCl2(NH2) → RuCl(NH2) + Cl⁻", "ωB97M-V": -0.51, "PBE0-D3(BJ)": -0.4, "r²SCAN-D4": -0.25, "B2GP-PLYP-D3(BJ)": -0.33, "CCSD(T)": -0.46}, {"member": "e⁻ + CoCl2(NH2) → CoCl(NH2) + Cl⁻", "note": "In B2GP-PLYP-D3(BJ), CoCl2(NH2) slid away from the electronic state that it started in. In r²SCAN-D4 and B2GP-PLYP-D3(BJ), CoCl(NH2) slid away from the electronic state that it started in.", "ωB97M-V": -1.46, "PBE0-D3(BJ)": -1.16, "r²SCAN-D4": -0.71, "B2GP-PLYP-D3(BJ)": -1.66, "CCSD(T)": -1.28}, {"member": "e⁻ + RhCl2(NH2) → RhCl(NH2) + Cl⁻", "note": "The methods disagree on the spin of RhCl2(NH2): the triplet is lower in ωB97M-V, by up to 0.02 eV. The relaxed RhCl2(NH2) is taken as the singlet in every method. The methods disagree on the spin of RhCl(NH2): the quartet is lower in PBE0-D3(BJ) and r²SCAN-D4, by up to 0.05 eV. The relaxed RhCl(NH2) is taken as the doublet in every method.", "ωB97M-V": -0.94, "PBE0-D3(BJ)": -0.64, "r²SCAN-D4": -0.38, "B2GP-PLYP-D3(BJ)": -0.5, "CCSD(T)": -0.59}, {"member": "e⁻ + IrCl2(NH2) → IrCl(NH2) + Cl⁻", "note": "The spin–orbit shift, which is only rough for a transition metal's ions, is 0.32 eV for this value. The quartet of IrCl(NH2) lies too close to its doublet to be sure of its spin. Its own record has more doubts.", "ωB97M-V": -0.5, "PBE0-D3(BJ)": -0.27, "r²SCAN-D4": -0.29, "B2GP-PLYP-D3(BJ)": -0.17, "CCSD(T)": -0.39}, {"member": "e⁻ + BCl2(NH2) → BCl(NH2) + Cl⁻", "ωB97M-V": 1.68, "PBE0-D3(BJ)": 1.58, "r²SCAN-D4": 1.46, "B2GP-PLYP-D3(BJ)": 1.6, "CCSD(T)": 1.62}, {"member": "e⁻ + AlCl2(NH2) → AlCl(NH2) + Cl⁻", "ωB97M-V": 1.6, "PBE0-D3(BJ)": 1.44, "r²SCAN-D4": 1.43, "B2GP-PLYP-D3(BJ)": 1.53, "CCSD(T)": 1.58}, {"member": "e⁻ + GaCl2(NH2) → GaCl(NH2) + Cl⁻", "ωB97M-V": 0.76, "PBE0-D3(BJ)": 0.77, "r²SCAN-D4": 0.72, "B2GP-PLYP-D3(BJ)": 0.81, "CCSD(T)": 0.85}, {"member": "e⁻ + InCl2(NH2) → InCl(NH2) + Cl⁻", "ωB97M-V": 0.3, "PBE0-D3(BJ)": 0.26, "r²SCAN-D4": 0.19, "B2GP-PLYP-D3(BJ)": 0.28, "CCSD(T)": 0.33}, {"member": "e⁻ + SiCl2(NH2) → SiCl(NH2) + Cl⁻", "ωB97M-V": -1.0, "PBE0-D3(BJ)": -0.66, "r²SCAN-D4": -0.57, "B2GP-PLYP-D3(BJ)": -0.81, "CCSD(T)": -0.88}, {"member": "e⁻ + GeCl2(NH2) → GeCl(NH2) + Cl⁻", "ωB97M-V": -1.7, "PBE0-D3(BJ)": -1.47, "r²SCAN-D4": -1.43, "B2GP-PLYP-D3(BJ)": -1.61, "CCSD(T)": -1.66}, {"member": "e⁻ + SnCl2(NH2) → SnCl(NH2) + Cl⁻", "ωB97M-V": -1.66, "PBE0-D3(BJ)": -1.49, "r²SCAN-D4": -1.44, "B2GP-PLYP-D3(BJ)": -1.68, "CCSD(T)": -1.67}], "agreement": {"margin": 0.05, "all methods": {"on_each_member's_sign": {"agree": 17, "disagree": 0}, "on_each_pair's_order": {"agree": 122, "disagree": 3, "too_close_to_tell": 11}}, "PBE0-D3(BJ) against ωB97M-V": {"on_each_member's_sign": {"agree": 17, "disagree": 0}, "on_each_pair's_order": {"agree": 130, "disagree": 1, "too_close_to_tell": 5}, "mean_difference": 0.111, "mean_absolute_difference_as_percent_of_the_mean_size": 12.8, "mean_absolute_difference_in_changes_between_members_as_percent_of_their_mean_size": 11.8}, "r²SCAN-D4 against ωB97M-V": {"on_each_member's_sign": {"agree": 17, "disagree": 0}, "on_each_pair's_order": {"agree": 126, "disagree": 2, "too_close_to_tell": 8}, "mean_difference": 0.177, "mean_absolute_difference_as_percent_of_the_mean_size": 20.7, "mean_absolute_difference_in_changes_between_members_as_percent_of_their_mean_size": 20.2}, "B2GP-PLYP-D3(BJ) against ωB97M-V": {"on_each_member's_sign": {"agree": 17, "disagree": 0}, "on_each_pair's_order": {"agree": 130, "disagree": 1, "too_close_to_tell": 5}, "mean_difference": 0.0953, "mean_absolute_difference_as_percent_of_the_mean_size": 12.2, "mean_absolute_difference_in_changes_between_members_as_percent_of_their_mean_size": 11.6}, "CCSD(T) against ωB97M-V": {"on_each_member's_sign": {"agree": 17, "disagree": 0}, "on_each_pair's_order": {"agree": 131, "disagree": 1, "too_close_to_tell": 4}, "mean_difference": 0.0676, "mean_absolute_difference_as_percent_of_the_mean_size": 7.3, "mean_absolute_difference_in_changes_between_members_as_percent_of_their_mean_size": 7.9}}}, {"quantity": "the threshold at 0 K of dissociative ionisation, in eV", "methods_and_checks": ["A threshold is the least energy that an electron has to bring for the parts at rest, with no barrier or resonance calculated, and a negative one means that the step gives out energy. Single points in PySCF, in a triple-zeta basis with diffuse functions (quadruple zeta for CCSD(T)), on ωB97X-D3(BJ) structures, with a shared spin–orbit shift and, unless the value is vertical, zero-point energy. A member may never have been made. Each ion has the lowest form that any start reached. Other isomers weren't searched for, and may lie lower. The check that follows covers only the members that are marked as within it. On 16 measured thresholds of dissociative ionisation (of halomethanes, three hydrides and three carbonyls), ωB97M-V is off by a mean of 0.25 eV (2.1%), which passes the limit of 3% that was set beforehand, as do its trends."], "members": [{"member": "e⁻ + TiCl2(NH2) → TiCl(NH2)⁺ + Cl + 2 e⁻", "ωB97M-V": 11.96, "PBE0-D3(BJ)": 11.95, "r²SCAN-D4": 12.08, "B2GP-PLYP-D3(BJ)": 12.0, "CCSD(T)": 12.12}, {"member": "e⁻ + ZrCl2(NH2) → ZrCl(NH2)⁺ + Cl + 2 e⁻", "ωB97M-V": 11.96, "PBE0-D3(BJ)": 11.91, "r²SCAN-D4": 11.97, "B2GP-PLYP-D3(BJ)": 12.0, "CCSD(T)": 12.03}, {"member": "e⁻ + HfCl2(NH2) → HfCl(NH2)⁺ + Cl + 2 e⁻", "ωB97M-V": 12.13, "PBE0-D3(BJ)": 12.05, "r²SCAN-D4": 12.19, "B2GP-PLYP-D3(BJ)": 12.08, "CCSD(T)": 12.14}, {"member": "e⁻ + TaCl2(NH2) → TaCl(NH2)⁺ + Cl + 2 e⁻", "note": "The methods disagree on the spin of TaCl2(NH2): the triplet is lower in PBE0-D3(BJ), by up to 0.06 eV. The relaxed TaCl2(NH2) is taken as the singlet in every method. In ωB97M-V, TaCl2(NH2) is a mixture of spins (⟨S²⟩ is 0.53, against 0.00 for a pure singlet), and no energy is corrected for that. Its own record has more doubts.", "ωB97M-V": 12.12, "PBE0-D3(BJ)": 11.96, "r²SCAN-D4": 12.06, "B2GP-PLYP-D3(BJ)": 12.03, "CCSD(T)": 12.05}, {"member": "e⁻ + MoCl2(NH2) → MoCl(NH2)⁺ + Cl + 2 e⁻", "ωB97M-V": 11.88, "PBE0-D3(BJ)": 11.85, "r²SCAN-D4": 11.84, "B2GP-PLYP-D3(BJ)": 11.87, "CCSD(T)": 11.86}, {"member": "e⁻ + WCl2(NH2) → WCl(NH2)⁺ + Cl + 2 e⁻", "ωB97M-V": 11.93, "PBE0-D3(BJ)": 11.89, "r²SCAN-D4": 11.88, "B2GP-PLYP-D3(BJ)": 11.89, "CCSD(T)": 11.86}, {"member": "e⁻ + RuCl2(NH2) → RuCl(NH2)⁺ + Cl + 2 e⁻", "ωB97M-V": 11.6, "PBE0-D3(BJ)": 11.51, "r²SCAN-D4": 11.56, "B2GP-PLYP-D3(BJ)": 11.72, "CCSD(T)": 11.52}, {"member": "e⁻ + CoCl2(NH2) → CoCl(NH2)⁺ + Cl + 2 e⁻", "note": "In B2GP-PLYP-D3(BJ), CoCl2(NH2) slid away from the electronic state that it started in. The triplet of CoCl(NH2)⁺ lies too close to its quintet to be sure of its spin.", "ωB97M-V": 11.39, "PBE0-D3(BJ)": 11.43, "r²SCAN-D4": 11.78, "B2GP-PLYP-D3(BJ)": 11.12, "CCSD(T)": 11.54}, {"member": "e⁻ + RhCl2(NH2) → RhCl(NH2)⁺ + Cl + 2 e⁻", "note": "The methods disagree on the spin of RhCl2(NH2): the triplet is lower in ωB97M-V, by up to 0.02 eV. The relaxed RhCl2(NH2) is taken as the singlet in every method.", "ωB97M-V": 11.44, "PBE0-D3(BJ)": 11.47, "r²SCAN-D4": 11.61, "B2GP-PLYP-D3(BJ)": 11.85, "CCSD(T)": 11.65}, {"member": "e⁻ + IrCl2(NH2) → IrCl(NH2)⁺ + Cl + 2 e⁻", "ωB97M-V": 11.89, "PBE0-D3(BJ)": 11.9, "r²SCAN-D4": 11.9, "B2GP-PLYP-D3(BJ)": 12.03, "CCSD(T)": 11.94}, {"member": "e⁻ + BCl2(NH2) → BCl(NH2)⁺ + Cl + 2 e⁻", "ωB97M-V": 11.95, "PBE0-D3(BJ)": 12.03, "r²SCAN-D4": 12.01, "B2GP-PLYP-D3(BJ)": 11.9, "CCSD(T)": 12.01}, {"member": "e⁻ + AlCl2(NH2) → AlCl(NH2)⁺ + Cl + 2 e⁻", "ωB97M-V": 12.34, "PBE0-D3(BJ)": 12.34, "r²SCAN-D4": 12.43, "B2GP-PLYP-D3(BJ)": 12.31, "CCSD(T)": 12.4}, {"member": "e⁻ + GaCl2(NH2) → GaCl(NH2)⁺ + Cl + 2 e⁻", "ωB97M-V": 11.76, "PBE0-D3(BJ)": 11.75, "r²SCAN-D4": 11.87, "B2GP-PLYP-D3(BJ)": 11.74, "CCSD(T)": 11.83}, {"member": "e⁻ + InCl2(NH2) → InCl(NH2)⁺ + Cl + 2 e⁻", "ωB97M-V": 11.29, "PBE0-D3(BJ)": 11.21, "r²SCAN-D4": 11.31, "B2GP-PLYP-D3(BJ)": 11.22, "CCSD(T)": 11.3}, {"member": "e⁻ + SiCl2(NH2) → SiCl(NH2)⁺ + Cl + 2 e⁻", "ωB97M-V": 11.6, "PBE0-D3(BJ)": 11.69, "r²SCAN-D4": 11.71, "B2GP-PLYP-D3(BJ)": 11.57, "CCSD(T)": 11.65}, {"member": "e⁻ + GeCl2(NH2) → GeCl(NH2)⁺ + Cl + 2 e⁻", "ωB97M-V": 11.4, "PBE0-D3(BJ)": 11.45, "r²SCAN-D4": 11.53, "B2GP-PLYP-D3(BJ)": 11.37, "CCSD(T)": 11.41}, {"member": "e⁻ + SnCl2(NH2) → SnCl(NH2)⁺ + Cl + 2 e⁻", "ωB97M-V": 10.96, "PBE0-D3(BJ)": 10.97, "r²SCAN-D4": 11.07, "B2GP-PLYP-D3(BJ)": 10.84, "CCSD(T)": 10.95}], "agreement": {"margin": 0.05, "all methods": {"on_each_member's_sign": {"agree": 17, "disagree": 0}, "on_each_pair's_order": {"agree": 97, "disagree": 14, "too_close_to_tell": 25}}, "PBE0-D3(BJ) against ωB97M-V": {"on_each_member's_sign": {"agree": 17, "disagree": 0}, "on_each_pair's_order": {"agree": 115, "disagree": 1, "too_close_to_tell": 20}, "mean_difference": -0.0141, "mean_absolute_difference_as_percent_of_the_mean_size": 0.4, "mean_absolute_difference_in_changes_between_members_as_percent_of_their_mean_size": 18.3}, "r²SCAN-D4 against ωB97M-V": {"on_each_member's_sign": {"agree": 17, "disagree": 0}, "on_each_pair's_order": {"agree": 113, "disagree": 2, "too_close_to_tell": 21}, "mean_difference": 0.0706, "mean_absolute_difference_as_percent_of_the_mean_size": 0.8, "mean_absolute_difference_in_changes_between_members_as_percent_of_their_mean_size": 28.1}, "B2GP-PLYP-D3(BJ) against ωB97M-V": {"on_each_member's_sign": {"agree": 17, "disagree": 0}, "on_each_pair's_order": {"agree": 106, "disagree": 5, "too_close_to_tell": 25}, "mean_difference": -0.00353, "mean_absolute_difference_as_percent_of_the_mean_size": 0.8, "mean_absolute_difference_in_changes_between_members_as_percent_of_their_mean_size": 34.2}, "CCSD(T) against ωB97M-V": {"on_each_member's_sign": {"agree": 17, "disagree": 0}, "on_each_pair's_order": {"agree": 113, "disagree": 2, "too_close_to_tell": 21}, "mean_difference": 0.0388, "mean_absolute_difference_as_percent_of_the_mean_size": 0.6, "mean_absolute_difference_in_changes_between_members_as_percent_of_their_mean_size": 22.5}}}, {"quantity": "the threshold at 0 K of dissociative attachment, with the electron on what remains, in eV", "methods_and_checks": ["A threshold is the least energy that an electron has to bring for the parts at rest, with no barrier or resonance calculated, and a negative one means that the step gives out energy. Single points in PySCF, in a triple-zeta basis with diffuse functions (quadruple zeta for CCSD(T)), on ωB97X-D3(BJ) structures, with a shared spin–orbit shift and, unless the value is vertical, zero-point energy. A member may never have been made. Each ion has the lowest form that any start reached. Other isomers weren't searched for, and may lie lower. Thresholds of attachment aren't checked against measurements."], "members": [{"member": "e⁻ + TiCl2(NH2) → TiCl(NH2)⁻ + Cl", "note": "In the reference determinant of CCSD(T), TiCl(NH2)⁻ is a mixture of spins (⟨S²⟩ is 1.03, against 0.75 for a pure doublet), which makes CCSD(T) and B2GP-PLYP-D3(BJ) less sure.", "ωB97M-V": 3.9, "PBE0-D3(BJ)": 4.13, "r²SCAN-D4": 4.31, "B2GP-PLYP-D3(BJ)": 4.18, "CCSD(T)": 4.02}, {"member": "e⁻ + ZrCl2(NH2) → ZrCl(NH2)⁻ + Cl", "ωB97M-V": 4.43, "PBE0-D3(BJ)": 4.56, "r²SCAN-D4": 4.73, "B2GP-PLYP-D3(BJ)": 4.5, "CCSD(T)": 4.33}, {"member": "e⁻ + HfCl2(NH2) → HfCl(NH2)⁻ + Cl", "ωB97M-V": 4.49, "PBE0-D3(BJ)": 4.6, "r²SCAN-D4": 4.8, "B2GP-PLYP-D3(BJ)": 4.52, "CCSD(T)": 4.39}, {"member": "e⁻ + TaCl2(NH2) → TaCl(NH2)⁻ + Cl", "note": "The methods disagree on the spin of TaCl2(NH2): the triplet is lower in PBE0-D3(BJ), by up to 0.06 eV. The relaxed TaCl2(NH2) is taken as the singlet in every method. The methods disagree on the spin of TaCl(NH2)⁻: the singlet is lower in r²SCAN-D4, by up to 0.06 eV. The relaxed TaCl(NH2)⁻ is taken as the triplet in every method. Its own record has more doubts.", "ωB97M-V": 4.02, "PBE0-D3(BJ)": 4.13, "r²SCAN-D4": 4.41, "B2GP-PLYP-D3(BJ)": 4.06, "CCSD(T)": 3.86}, {"member": "e⁻ + MoCl2(NH2) → MoCl(NH2)⁻ + Cl", "note": "The quartet of MoCl(NH2)⁻ lies too close to its sextet to be sure of its spin.", "ωB97M-V": 3.08, "PBE0-D3(BJ)": 3.05, "r²SCAN-D4": 3.15, "B2GP-PLYP-D3(BJ)": 3.11, "CCSD(T)": 2.96}, {"member": "e⁻ + WCl2(NH2) → WCl(NH2)⁻ + Cl", "ωB97M-V": 3.27, "PBE0-D3(BJ)": 3.56, "r²SCAN-D4": 3.75, "B2GP-PLYP-D3(BJ)": 3.38, "CCSD(T)": 3.19}, {"member": "e⁻ + RuCl2(NH2) → RuCl(NH2)⁻ + Cl", "ωB97M-V": 1.13, "PBE0-D3(BJ)": 1.41, "r²SCAN-D4": 1.57, "B2GP-PLYP-D3(BJ)": 1.26, "CCSD(T)": 1.11}, {"member": "e⁻ + CoCl2(NH2) → CoCl(NH2)⁻ + Cl", "note": "In B2GP-PLYP-D3(BJ), CoCl2(NH2) slid away from the electronic state that it started in. In the reference determinant of B2GP-PLYP-D3(BJ), CoCl(NH2)⁻ is a mixture of spins (⟨S²⟩ is 2.42, against 2.00 for a pure triplet), which makes B2GP-PLYP-D3(BJ) less sure.", "ωB97M-V": 0.39, "PBE0-D3(BJ)": 0.78, "r²SCAN-D4": 1.17, "B2GP-PLYP-D3(BJ)": 0.23, "CCSD(T)": 0.51}, {"member": "e⁻ + RhCl2(NH2) → RhCl(NH2)⁻ + Cl", "note": "The methods disagree on the spin of RhCl2(NH2): the triplet is lower in ωB97M-V, by up to 0.02 eV. The relaxed RhCl2(NH2) is taken as the singlet in every method.", "ωB97M-V": 0.24, "PBE0-D3(BJ)": 0.56, "r²SCAN-D4": 0.87, "B2GP-PLYP-D3(BJ)": 0.6, "CCSD(T)": 0.5}, {"member": "e⁻ + IrCl2(NH2) → IrCl(NH2)⁻ + Cl", "ωB97M-V": 0.81, "PBE0-D3(BJ)": 1.11, "r²SCAN-D4": 1.25, "B2GP-PLYP-D3(BJ)": 1.05, "CCSD(T)": 0.92}, {"member": "e⁻ + BCl2(NH2) → BCl(NH2)⁻ + Cl", "ωB97M-V": 4.51, "PBE0-D3(BJ)": 4.61, "r²SCAN-D4": 4.59, "B2GP-PLYP-D3(BJ)": 4.53, "CCSD(T)": 4.42}, {"member": "e⁻ + AlCl2(NH2) → AlCl(NH2)⁻ + Cl", "ωB97M-V": 3.39, "PBE0-D3(BJ)": 3.37, "r²SCAN-D4": 3.51, "B2GP-PLYP-D3(BJ)": 3.42, "CCSD(T)": 3.37}, {"member": "e⁻ + GaCl2(NH2) → GaCl(NH2)⁻ + Cl", "ωB97M-V": 2.01, "PBE0-D3(BJ)": 2.09, "r²SCAN-D4": 2.11, "B2GP-PLYP-D3(BJ)": 2.07, "CCSD(T)": 2.05}, {"member": "e⁻ + InCl2(NH2) → InCl(NH2)⁻ + Cl", "ωB97M-V": 1.31, "PBE0-D3(BJ)": 1.32, "r²SCAN-D4": 1.31, "B2GP-PLYP-D3(BJ)": 1.2, "CCSD(T)": 1.23}, {"member": "e⁻ + SiCl2(NH2) → SiCl(NH2)⁻ + Cl", "ωB97M-V": 2.51, "PBE0-D3(BJ)": 2.58, "r²SCAN-D4": 2.68, "B2GP-PLYP-D3(BJ)": 2.55, "CCSD(T)": 2.48}, {"member": "e⁻ + GeCl2(NH2) → GeCl(NH2)⁻ + Cl", "ωB97M-V": 1.38, "PBE0-D3(BJ)": 1.48, "r²SCAN-D4": 1.54, "B2GP-PLYP-D3(BJ)": 1.41, "CCSD(T)": 1.35}, {"member": "e⁻ + SnCl2(NH2) → SnCl(NH2)⁻ + Cl", "ωB97M-V": 1.08, "PBE0-D3(BJ)": 1.15, "r²SCAN-D4": 1.23, "B2GP-PLYP-D3(BJ)": 1.03, "CCSD(T)": 1.01}], "agreement": {"margin": 0.05, "all methods": {"on_each_member's_sign": {"agree": 17, "disagree": 0}, "on_each_pair's_order": {"agree": 126, "disagree": 5, "too_close_to_tell": 5}}, "PBE0-D3(BJ) against ωB97M-V": {"on_each_member's_sign": {"agree": 17, "disagree": 0}, "on_each_pair's_order": {"agree": 128, "disagree": 2, "too_close_to_tell": 6}, "mean_difference": 0.149, "mean_absolute_difference_as_percent_of_the_mean_size": 6.3, "mean_absolute_difference_in_changes_between_members_as_percent_of_their_mean_size": 8.2}, "r²SCAN-D4 against ωB97M-V": {"on_each_member's_sign": {"agree": 17, "disagree": 0}, "on_each_pair's_order": {"agree": 129, "disagree": 3, "too_close_to_tell": 4}, "mean_difference": 0.296, "mean_absolute_difference_as_percent_of_the_mean_size": 12.0, "mean_absolute_difference_in_changes_between_members_as_percent_of_their_mean_size": 13.9}, "B2GP-PLYP-D3(BJ) against ωB97M-V": {"on_each_member's_sign": {"agree": 17, "disagree": 0}, "on_each_pair's_order": {"agree": 127, "disagree": 3, "too_close_to_tell": 6}, "mean_difference": 0.0676, "mean_absolute_difference_as_percent_of_the_mean_size": 4.3, "mean_absolute_difference_in_changes_between_members_as_percent_of_their_mean_size": 8.0}, "CCSD(T) against ωB97M-V": {"on_each_member's_sign": {"agree": 17, "disagree": 0}, "on_each_pair's_order": {"agree": 132, "disagree": 1, "too_close_to_tell": 3}, "mean_difference": -0.0147, "mean_absolute_difference_as_percent_of_the_mean_size": 3.7, "mean_absolute_difference_in_changes_between_members_as_percent_of_their_mean_size": 6.8}}}]}